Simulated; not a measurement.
{"formula": "AlSiP3", "space_group": "Pnma", "property": "lattice thermal conductivity", "of": {"temperature_K": 300}, "method": {"name": "the phonons' Boltzmann equation with three-phonon, four-phonon and isotope scattering, and wave-like tunnelling between branches, on forces from r²SCAN", "program": "The DFT code, phono3py 4.13 and FourPhonon 1.3, with our own scripts for the force constants", "known_error": "In our test of r²SCAN near 300 K on 44 crystals that are bonded in three dimensions, it lay typically 13% above single crystals' measured values and 50% above polycrystals', and one in ten was off by a factor of 2."}, "notes": ["The crystal is taken as perfectly ordered, and any mixing of its elements on one kind of site, as in a solid solution, would usually lower the conductivity, and greatly if their masses differ widely.", "The conductivity is a mean over directions, for the perfect lattice as it is at 0 K, whether or not that survives to this temperature.", "The force constants were fitted to the forces in 70 randomly displaced supercells, with Born charges found by perturbation theory with r²SCAN.", "The strongest bonds set the cubic forces' share, which says little of a loosely held atom.", "The carriers' medians are weighted by the heat that each mode carries, and that of the free path needn't be the product of the other two. These medians follow whichever modes still carry the heat, so more scattering can raise them.", "Branches are counted from the lowest at each wavevector.", "The phonons' mesh has 315 wavevectors, and a listed mode's share of the heat is that of all its equivalent wavevectors together. The modes nearest Γ also stand for the longer waves that the mesh misses, so their shares, and those of the lowest frequencies, depend on the mesh.", "Tunnelling between branches is in the conductivity, and is left out of the shares of the heat and of the medians.", "The grains' walls are taken to scatter every phonon. The values by axis within one grain have the bulk crystal's tunnelling.", "An element's sites are numbered in the order in which the structure lists them.", "Wavevectors q are in the reciprocal axes of the conventional cell."], "values": {"conductivity_W_per_m_K": 11, "conductivity_by_axis_W_per_m_K": {"a": 13, "b": 11, "c": 10}, "isotopically_pure_conductivity_W_per_m_K": 11, "conductivity_in_100_nm_grains_W_per_m_K": 6.6, "conductivity_by_axis_within_one_100_nm_grain_W_per_m_K": {"a": 7.0, "b": 7.2, "c": 5.6}, "frequency_below_which_heat_is_carried_in_100_nm_grains_cm-1": {"50%": 125, "90%": 244}, "percent_of_heat_by_the_lowest_three_branches_in_100_nm_grains": 48, "lattice_thermal_diffusivity_mm2_per_s": 5.9, "isochoric_heat_capacity_MJ_per_m3_K": 1.92, "heat_carriers": {"median_free_path_nm": 57, "median_speed_km_per_s": 4.3, "median_lifetime_ps": 12, "percent_of_heat_capacity_that_carries_half_the_heat": 0.79}, "frequency_below_which_heat_is_carried_cm-1": {"50%": 81, "90%": 220}, "percent_of_heat_by_frequency_cm-1": {"0 to 50": 24, "50 to 100": 34, "100 to 150": 16, "150 to 200": 12, "200 to 250": 9, "250 to 300": 3, "over 300": 3}, "percent_of_heat_by_branch": {"1": 20, "2": 28, "3": 19, "4": 3, "5": 2, "6": 1, "7 to 60": 26}, "modes_that_carry_the_most_heat": [{"branch": 2, "at": "q = (0, 0, 1/7)", "equivalent_wavevectors": 2, "frequency_cm-1": 39, "speed_km_per_s": 4.8, "lifetime_ps": 170, "percent_of_heat": 5.6}, {"branch": 3, "at": "q = (1/9, 0, 0)", "equivalent_wavevectors": 2, "frequency_cm-1": 54, "speed_km_per_s": 8.5, "lifetime_ps": 62, "percent_of_heat": 4.7}, {"branch": 2, "at": "q = (1/9, 0, 0)", "equivalent_wavevectors": 2, "frequency_cm-1": 32, "speed_km_per_s": 4.9, "lifetime_ps": 180, "percent_of_heat": 4.5}, {"branch": 3, "at": "q = (1/9, 0, 1/7)", "equivalent_wavevectors": 4, "frequency_cm-1": 79, "speed_km_per_s": 7.4, "lifetime_ps": 25, "percent_of_heat": 3.0}, {"branch": 1, "at": "q = (1/9, 1/5, 0)", "equivalent_wavevectors": 4, "frequency_cm-1": 46, "speed_km_per_s": 4.7, "lifetime_ps": 62, "percent_of_heat": 2.8}, {"branch": 1, "at": "q = (0, 1/5, 1/7)", "equivalent_wavevectors": 4, "frequency_cm-1": 49, "speed_km_per_s": 4.6, "lifetime_ps": 44, "percent_of_heat": 2.0}, {"branch": 2, "at": "q = (0, 1/5, 0)", "equivalent_wavevectors": 2, "frequency_cm-1": 33, "speed_km_per_s": 4.9, "lifetime_ps": 69, "percent_of_heat": 1.9}, {"branch": 3, "at": "q = (1/9, 1/5, 1/7)", "equivalent_wavevectors": 8, "frequency_cm-1": 94, "speed_km_per_s": 7.3, "lifetime_ps": 8.9, "percent_of_heat": 1.8}], "heat_capacity_weighted_anharmonic_linewidth_percent_of_frequency": 0.73, "cubic_forces_at_classical_thermal_displacements_percent_of_harmonic": 15, "four_phonon_percent_of_heat_carrying_phonons_scattering": 7, "tunnelling_percent_of_conductivity": 3}, "structure": {"cell": {"a": 5.886, "b": 9.886, "c": 6.114}, "sites": [["Al", "4a", 0, 0, 0], ["Si", "4c", 0.0001, 0.25, 0.4378], ["P", "4c", 0.1136, 0.25, 0.0878], ["P", "8d", 0.1101, 0.0588, 0.6068]], "relaxed_in": "r²SCAN", "starting_structure": "a measured one from the Crystallography Open Database"}, "ground_state": {"method": "r²SCAN", "program": "dft", "energy_above_hull_meV_per_atom": 12, "magnetic_order": "none"}, "notes_on_the_results": {"notes": ["The conductivity would be 8% higher without four-phonon scattering, and 2% higher in the relaxation-time approximation.", "Our own correction for the longest sound waves, which phono3py's mesh samples poorly, gives 15% of the conductivity.", "Tunnelling isn't calculated again for the mean values without four-phonon scattering, with one isotope of each element and in grains, but is held at 0.33 W/(m K).", "By the fitted force constants, the lowest optical mode at Γ is 121 cm⁻¹, with 68% of its kinetic energy on P (65% on P2) and 27% on Al; and the lowest mode of the waves that double the cell, at q = (0, 1/2, 0), is 75 cm⁻¹, moving the atoms mostly along a, with 63% of its kinetic energy on P (45% on P2 and 18% on P1), 20% on Al and 17% on Si.", "A separate calculation of its harmonic spectrum, by frozen waves, found no imaginary mode at its own wavevectors.", "The remaining notes are on the crystal's structure and ground state.", "At its size, the gap in r²SCAN is typically 20 to 40% too narrow, by our tests, and can be under half the real one."]}, "run_times": {"this_property": ["Drawing of randomly displaced supercells: 2 s on 4 vCPUs (Intel Xeon).", "r²SCAN single point, 74 runs: from 7 s (80 atoms, 4 k-points) to 43 s (100 atoms, 12 k-points) on 16 vCPUs, summing to 18 min.", "r²SCAN DFPT permittivity and Born charges with their ground state (20 atoms, 48 k-points, 280-point k-mesh for the density and further k-points of its own for the field's response): 68 s on 16 vCPUs (AMD EPYC).", "phono3py and FourPhonon, phonon Boltzmann transport with three-phonon scattering and randomly sampled four-phonon processes, after a fit of force constants to given forces (20 atoms, 315 three-phonon q-points): 5.2 min on 16 vCPUs (AMD EPYC).", "Together these used 6.4 vCPU-hours."]}}